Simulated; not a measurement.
{"formula": "ScFe4Sn", "space_group": "F-43m", "property": "magnetocrystalline anisotropy and orbital moments", "method": {"name": "r²SCAN with spin–orbit coupling, by second variation with a local stand-in for r²SCAN's exchange–correlation kernel in the spins' response", "program": "dft", "known_error": "We haven't tested its orbital moments against measurements."}, "notes": ["Orbital moments are means over a site's atoms, within atomic spheres, in second variation, and positive where parallel to the atom's spin.", "The finest k-mesh has 432 points, with 61 empty bands and a smearing of 0.1 eV.", "The remaining notes are on the crystal's structure and ground state.", "r²SCAN puts the magnetic metals Cr, Fe and Co too low in energy beside many of their compounds, so one that has been made can seem unstable, most of all where that element is among its competing phases.", "r²SCAN can give a metal moments that are too large, or that the real one lacks, and can choose the wrong order."], "values": {"anisotropy_constant_MJ_per_m3": null, "spin_magnetisation_T": 1.29, "orbital_moments_μB": {"spins along a": {"Sc": -0.004, "Fe": 0.044, "Sn": 0.003}}}, "structure": {"cell": {"a": 7.101}, "sites": [["Sc", "4a", 0, 0, 0], ["Fe", "16e", 0.626, 0.626, 0.626], ["Sn", "4c", 0.25, 0.25, 0.25]], "relaxed_in": "r²SCAN", "starting_structure": "a calculated one from the Alexandria database"}, "ground_state": {"method": "r²SCAN", "program": "dft", "energy_above_hull_meV_per_atom": 120, "magnetic_order": "ferromagnetic"}, "notes_on_the_results": {"notes": ["Spin–orbit coupling is added to the collinear state by second variation. In r²SCAN the spin moments within atomic spheres are Sc −0.49, Fe 2.77, Sn −0.04 μB.", "The crystal and its order are cubic, so to second order in the coupling no direction is favoured. The fourth-order constant that is left isn't calculated. In a metal it is usually some hundredths of a MJ/m³, but can be much more where an atom has a large orbital moment."]}, "run_times": {"this_property": ["r²SCAN single point with force-theorem magnetic anisotropy (6 atoms, 432 k-points, spin-polarised): 34 s on 4 vCPUs (AMD EPYC)."]}}